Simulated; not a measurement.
{"formula": "Rb8Ru3O8", "space_group": "C2/m", "property": "orbital make-up of the electronic states", "method": {"name": "r²SCAN+rVV10, with Löwdin's projections of the states", "program": "our DFT code", "known_error": "In our tests on 61 crystals, our DFT code and VASP agreed within 0.05 eV on a centre and 1 point on a share nine times in ten, but another choice of orbitals often changes a share by 10 to 60% of itself, and typically moves a centre by 0.1 eV, or by 0.3 for an early metal's d and 0.7 for a metal's p."}, "notes": ["Our DFT code projects the states on free atoms' orbitals, made orthogonal by Löwdin's method, and our own script averages over energy, so counts and shares are approximate.", "A shell's centre is the mean energy of the middle 80% of its filled states, over all its element's atoms, and its marks are the means around their 10% and 90% points. Its count includes its share of the bonds, so a formally empty shell has one too.", "What a shell has below the lowest energy that is counted, as in the 2s bands of N, O and F, is left out, so its count can be short.", "Energies are from the Fermi level, and states are counted down to −12 eV, or −17 for Rb 4p. A shell may have gaps between its marks, so its centre is a mean and needn't be a level. Weight in a distant band can pull a mark far out, and the centre too.", "Densities of states are of both spins, and are converged to about 5%, except beside narrow peaks and in dips. Those at the Fermi level are averaged over about 0.1 eV, so beside a steep edge they take in its tail.", "The empty d shell of Rb isn't projected on, though those of Ca, Sr and Ba are. So the other atoms' figures take in part of that weight, and can read up to about a fifth higher than they would beside one of those three.", "The rest of the states lies in shells that aren't named, such as most elements' outer s, or in no orbital, as between the atoms. Most metals' empty p shells aren't projected on, so their neighbours' counts and shares take in part of that weight.", "These states are calculated without spin–orbit coupling, which would split Rb 4p.", "The remaining notes are on the crystal's structure and ground state.", "Without a U, r²SCAN+rVV10 can turn an insulating oxide or halide with moments into a metal.", "r²SCAN+rVV10 can give a metal moments that are too large, or that the real one lacks, and can choose the wrong order."], "caution": "The crystal's structure or ground state is in some doubt; see the notes after the results.", "structure": {"cell": {"a": 20.256, "b": 5.697, "c": 8.126, "beta": 107.73}, "sites": [["Rb", "4i", 0.1094, 0, 0.4554], ["Rb", "4i", 0.1674, 0, 0.9504], ["Rb", "4i", 0.3086, 0, 0.7255], ["Rb", "4i", 0.4784, 0, 0.2548], ["Ru", "2a", 0, 0, 0], ["Ru", "4i", 0.3111, 0, 0.2981], ["O", "4i", 0.0208, 0, 0.8041], ["O", "4i", 0.2284, 0, 0.3353], ["O", "4i", 0.3271, 0, 0.091], ["O", "4i", 0.3913, 0, 0.4845]], "relaxed_in": "r²SCAN+rVV10", "starting_structure": "a calculated one from the Alexandria database"}, "values": {"filled_shells": {"Rb 4p": {"electrons_per_atom": 6.0, "centre_eV": -12.16, "lower_mark_eV": -12.5, "upper_mark_eV": -11.9}, "Ru 4d": {"electrons_per_atom": 6.4, "centre_eV": -3.31, "lower_mark_eV": -6.5, "upper_mark_eV": -0.6}, "O 2p": {"electrons_per_atom": 4.9, "centre_eV": -4.63, "lower_mark_eV": -6.4, "upper_mark_eV": -2.8}}, "states_at_the_fermi_level_per_eV_per_atom": 0.55, "mean_states_per_eV_per_atom_in_ranges_from_the_fermi_level": {"−1.5 to 0 eV": 0.24, "−0.3 to 0 eV": 0.35, "0 to 0.3 eV": 0.35, "0 to 1.5 eV": 0.34}, "shares_at_the_fermi_level_percent": {"Ru 4d": 61, "O 2p": 35, "the rest": 4}, "states_at_the_fermi_level_per_eV_per_atom_of_its_element": {"Ru 4d": 2.11, "O 2p": 0.46}}, "ground_state": {"method": "r²SCAN+rVV10", "program": "our DFT code", "energy_above_hull_meV_per_atom": 78, "magnetic_order": "ferromagnetic", "kind_of_order_is_decided_in_this_method": false}, "notes_on_the_results": {"notes": ["Within 1.5 eV of the Fermi level the density of states, per eV and atom and averaged over about 0.1 eV, is highest (0.90) at the lower end of that range. Unaveraged, it is under 0.002, as in a gap or a very light band, from about −1.42 to −1.02 eV.", "The remaining notes are on the crystal's structure and ground state.", "The magnetic order is undecided, since the lowest states are too close to rank with confidence.", "The ground state leaves out spin–orbit coupling, which is strong on Ru, and can change or remove the moments, and with them the order and any gap."]}, "run_times": {"this_property": ["Our DFT code, r²SCAN+rVV10 single point with density of states (19 atoms, 245 k-points, 1,296-point k-mesh for the density of states, spin-polarised): 19 min on 16 vCPUs (Intel Xeon)."]}}